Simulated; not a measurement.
{"material": "Fm-3m Fe₃Al(111) on P6₃/mmc Pr(0001)", "family": "joints between two conductors", "design": {"substrate": "Pr", "film": "Fe3Al", "fit": 1}, "method": "One abrupt interface between two stoichiometric slabs in vacuum, at 0 K, with the film strained to the substrate. Indices are on the axes of each space group's standard setting. Each crystal was relaxed beforehand in r²SCAN+rVV10 in VASP. The learned potential PET-MAD ranked its faces and endings, and with D3 chose the arrangement, and but for magnetic metals and some other magnets set the film's thinning and inner displacements and each slab's far face, which DFT holds as they are. r²SCAN+rVV10 in our DFT code (PAW, 480 eV, dipole correction) relaxed up to 6 Å on each side of the interface, and the same atoms of each slab alone, for up to three pairs of endings. The values are those of the pair with the highest work of separation less the cost of its two cuts, which is the potential's less what the bare slabs gain in DFT.", "check_against_measurements": {"summary": "The works were compared with published values for 30 pairs. The 6 pairs of solid elements, whose values rest on estimated surface energies, were 0.27 J/m² off (root mean square), but the 24 of a metal on a carbide, nitride or boride, mostly measured as liquid drops and then raised by 28% (the median by which the solid metals' calculated surface energies exceed their liquids' measured surface tensions), were 1.3 J/m² too high on average, and their differences hardly beat predicting none (1.15 against 1.26 J/m²). The work functions of 41 faces, nearly all of elements, were 0.31 eV off, and 0.11 eV too low on average. Works between other compounds, and the distance, are unchecked. About a fifth of the library was added after this comparison: most of its magnets, ordered alloys and semimetals, every crystal of over 24 atoms, and those with Pr, Nd or a noble gas.", "properties": {"work of separation": {"bar": "missed, with an error in a change of 1.18 J/m², against a bar of 0.45 and 1.44 for predicting no change", "least_change_taken_as_resolved": "1.45 J/m²"}, "contact potential": {"bar": "missed, with an error in a change of 0.41 eV, against a bar of 0.30 and 0.82 for predicting no change", "least_change_taken_as_resolved": "0.45 eV"}}}, "warnings": ["r²SCAN often makes a magnetic metal's moments too large, as it may Fe₃Al's.", "The 4f electrons of Pr are held in the core, as for a trivalent atom, by pslibrary's PAW files with an added f projector that was set by agreement with VASP.", "Nothing tests how far the two crystals would react in time, or whether this interface could be grown. Other faces, endings or oxygen contents can give very different values."], "caution": "Some of these results are doubtful; see the notes after them.", "substrate": {"formula": "Pr", "space_group": "P6_3/mmc", "lattice_lengths_A": [3.727, 3.727, 11.948], "face": "(0001)", "cells_in_the_ending": 1, "outer_planes_before_relaxing": "Pr, Pr at 3.0 Å", "bare_work_function_eV": 3.37}, "film": {"formula": "Fe3Al", "space_group": "Fm-3m", "lattice_lengths_A": [5.755, 5.755, 5.755], "face": "(111)", "cells_in_the_ending": 1, "outer_planes_before_relaxing": "Fe, Fe at 0.8 Å, Fe at 1.7 Å, Al at 2.5 Å", "on_the_relaxed_bare_face": "each element's outermost atom lies at a depth of 0.0 Å for Fe and 2.4 Å for Al", "note": "The lattice lengths are the unstrained crystal's, and the bare levels the strained film's.", "bare_work_function_eV": 3.83}, "fit": "7 cells of Fe₃Al(111) on 9 of Pr(0001), with [12-3] along [11-20], in 108.3 Å² and 148 atoms; the film is strained by +3.9% and +3.9% in the plane and −4.2% along its normal", "values": {"work_of_separation_J_per_m2": 2.88, "shortest_distance_across_A": 2.58, "contact_potential_eV": 0.45}, "standard_errors": {}, "definitions": {"work_of_separation_J_per_m2": "The energy to part the interface into two relaxed slabs, with the film still strained.", "shortest_distance_across_A": "The shortest distance between an atom of the substrate and one of the film.", "contact_potential_eV": "The film's work function less the substrate's, on the bare faces that join."}, "search": ["the learned potential PET-MAD, with D3's dispersion, relaxed 48 placings of 3 pairs of endings, and has a work of separation of 3.71 J/m² for this one", "Pr ends, before relaxing and in one cell of its face, in Pr, Pr at 3.0 Å", "Fe₃Al ends, before relaxing and in one cell of its face, in Fe, Fe at 0.8 Å, Fe at 1.7 Å, Al at 2.5 Å", "the potential has no spin, and was given La in place of Pr and Cr in place of Fe", "in the search, magnetic Fe₃Al kept its bulk's structure throughout"], "other_endings": ["2 more pairs of endings gave no result in DFT"], "bonding": "shortest distance across 2.58 Å (Fe–Pr, the film's atom first); contacts within 1.17 times their covalent radii and 0.7 Å of both atoms' shortest: Fe–Pr 38.8 per nm² at 2.58–3.43 Å", "magnetism": ["bulk Fe₃Al is ferromagnetic, with 2.6 µB on Fe and 7.3 µB for each formula unit, which came lowest from 10 collinear starts in VASP's r²SCAN before it was relaxed, by 131 meV for each magnetic atom; longer and non-collinear orders weren't tried, and the real crystal's may differ", "in our DFT code's spheres, which differ from VASP's, its magnetic atoms nearest the interface have 2.5 to 2.9 µB on Fe, against 2.8 to 3.2 µB on Fe at the bare face; inside the slab they have 2.7 µB on Fe", "with spins started as in the bulk, the joined cell has 209.2 µB, and its parts 219.6"], "moments_of_the_structures_atoms_bohr_magnetons": [-0.07, -0.07, 0.11, -0.14, 0.01, -0.12, 0.04, -0.1, -0.12, -0.07, 0.05, -0.2, -0.1, -0.05, 0.06, -0.12, -0.17, -0.12, 0.1, -0.15, -0.18, -0.08, 0.07, -0.12, 0.01, -0.07, -0.02, -0.06, -0.02, -0.1, 0.04, -0.06, -0.19, -0.06, 0.09, -0.1, -0.12, 2.73, 2.79, 2.7, -0.09, 2.61, 2.71, 2.66, -0.09, 2.73, 2.72, 2.61, -0.1, 2.86, 2.82, 2.59, -0.13, 2.73, 2.78, 2.7, -0.09, 2.61, 2.7, 2.66, -0.09, 2.66, 2.71, 2.63, -0.1, 2.89, 2.73, 2.51, -0.13, 2.73, 2.78, 2.7, -0.09, 2.61, 2.71, 2.67, -0.09, 2.72, 2.71, 2.58, -0.11, 2.8, 2.62, 2.82, -0.13, 2.72, 2.79, 2.7, -0.09, 2.61, 2.7, 2.66, -0.09, 2.68, 2.7, 2.61, -0.1, 2.88, 2.74, 2.69, -0.13, 2.73, 2.78, 2.69, -0.09, 2.6, 2.7, 2.66, -0.09, 2.74, 2.73, 2.61, -0.1, 2.87, 2.73, 2.59, -0.12, 2.73, 2.79, 2.7, -0.09, 2.61, 2.71, 2.67, -0.09, 2.76, 2.71, 2.67, -0.11, 2.83, 2.64, 2.75, -0.12, 2.73, 2.78, 2.7, -0.09, 2.6, 2.72, 2.66, -0.09, 2.76, 2.71, 2.64, -0.11, 2.86, 2.69, 2.94], "structure": {"cell_A": [[11.181, 0.0, 0.0], [-5.591, 9.683, 0.0], [0.0, 0.0, 35.84]], "symbols": "Pr Pr Pr Pr Pr Pr Pr Pr Pr Pr Pr Pr Pr Pr Pr Pr Pr Pr Pr Pr Pr Pr Pr Pr Pr Pr Pr Pr Pr Pr Pr Pr Pr Pr Pr Pr Al Fe Fe Fe Al Fe Fe Fe Al Fe Fe Fe Al Fe Fe Fe Al Fe Fe Fe Al Fe Fe Fe Al Fe Fe Fe Al Fe Fe Fe Al Fe Fe Fe Al Fe Fe Fe Al Fe Fe Fe Al Fe Fe Fe Al Fe Fe Fe Al Fe Fe Fe Al Fe Fe Fe Al Fe Fe Fe Al Fe Fe Fe Al Fe Fe Fe Al Fe Fe Fe Al Fe Fe Fe Al Fe Fe Fe Al Fe Fe Fe Al Fe Fe Fe Al Fe Fe Fe Al Fe Fe Fe Al Fe Fe Fe Al Fe Fe Fe Al Fe Fe Fe", "substrate_atoms": 36, "positions_from_the_learned_potential_A": [[0.0, 2.15, 6.68], [-5.58, 9.67, 9.47], [3.91, 2.23, 12.41], [2.1, 0.48, 15.6], [-1.86, 5.37, 6.68], [-1.85, 3.22, 9.47], [1.6, 5.43, 12.44], [-0.71, 3.62, 15.65], [-3.72, 8.6, 6.68], [-3.72, 6.45, 9.47], [-0.1, 8.54, 12.28], [-1.05, 7.15, 15.63], [3.73, 2.15, 6.68], [-1.85, 9.67, 9.47], [7.7, 1.82, 12.67], [5.52, 1.18, 15.65], [1.87, 5.37, 6.68], [1.87, 3.22, 9.47], [5.4, 5.14, 12.33], [2.99, 4.35, 15.68], [0.0, 8.6, 6.68], [0.01, 6.45, 9.47], [3.77, 8.5, 12.04], [2.52, 8.02, 15.5], [7.46, 2.15, 6.68], [1.87, 9.67, 9.47], [0.24, 2.32, 12.36], [10.17, 0.61, 15.11], [5.6, 5.37, 6.68], [5.6, 3.22, 9.47], [-2.14, 5.37, 12.49], [7.23, 3.78, 15.18], [3.73, 8.6, 6.68], [3.74, 6.45, 9.47], [-3.8, 8.63, 12.36], [6.17, 6.76, 15.56], [1.65, 6.85, 29.16], [2.45, 4.54, 28.36], [4.05, 6.39, 27.57], [1.65, 6.85, 26.77], [2.45, 4.54, 25.98], [4.05, 6.39, 25.18], [1.65, 6.85, 24.39], [2.45, 4.54, 23.59], [4.05, 6.39, 22.8], [1.65, 6.85, 22.0], [2.45, 4.54, 21.21], [4.05, 6.39, 20.41], [1.65, 6.85, 19.62], [2.45, 4.54, 18.82], [4.05, 6.39, 18.03], [1.65, 6.85, 17.23], [-1.54, 9.61, 29.16], [-0.74, 7.31, 28.36], [0.85, 9.15, 27.57], [-1.54, 9.61, 26.77], [-0.74, 7.31, 25.98], [0.85, 9.15, 25.18], [-1.54, 9.61, 24.39], [-0.74, 7.31, 23.59], [0.85, 9.15, 22.8], [-1.54, 9.61, 22.0], [-0.74, 7.31, 21.21], [0.85, 9.15, 20.41], [-1.54, 9.61, 19.62], [-0.74, 7.31, 18.82], [0.85, 9.15, 18.03], [-1.54, 9.61, 17.23], [-2.34, 5.46, 29.16], [-1.54, 3.16, 28.36], [0.05, 5.0, 27.57], [-2.34, 5.46, 26.77], [-1.54, 3.16, 25.98], [0.05, 5.0, 25.18], [-2.34, 5.46, 24.39], [-1.54, 3.16, 23.59], [0.05, 5.0, 22.8], [-2.34, 5.46, 22.0], [-1.54, 3.16, 21.21], [0.05, 5.0, 20.41], [-2.34, 5.46, 19.62], [-1.54, 3.16, 18.82], [0.05, 5.0, 18.03], [-2.34, 5.46, 17.23], [0.85, 2.7, 29.16], [1.65, 0.39, 28.36], [3.25, 2.24, 27.57], [0.85, 2.7, 26.77], [1.65, 0.39, 25.98], [3.25, 2.24, 25.18], [0.85, 2.7, 24.39], [1.65, 0.39, 23.59], [3.25, 2.24, 22.8], [0.85, 2.7, 22.0], [1.65, 0.39, 21.21], [3.25, 2.24, 20.41], [0.85, 2.7, 19.62], [1.65, 0.39, 18.82], [3.25, 2.24, 18.03], [0.85, 2.7, 17.23], [5.64, 8.23, 29.16], [6.44, 5.93, 28.36], [-3.14, 7.77, 27.57], [5.64, 8.23, 26.77], [6.44, 5.93, 25.98], [-3.14, 7.77, 25.18], [5.64, 8.23, 24.39], [6.44, 5.93, 23.59], [-3.14, 7.77, 22.8], [5.64, 8.23, 22.0], [6.44, 5.93, 21.21], [-3.14, 7.77, 20.41], [5.64, 8.23, 19.62], [6.44, 5.93, 18.82], [-3.14, 7.77, 18.03], [5.64, 8.23, 17.23], [4.85, 4.08, 29.16], [5.64, 1.78, 28.36], [7.24, 3.62, 27.57], [4.85, 4.08, 26.77], [5.64, 1.78, 25.98], [7.24, 3.62, 25.18], [4.85, 4.08, 24.39], [5.64, 1.78, 23.59], [7.24, 3.62, 22.8], [4.85, 4.08, 22.0], [5.64, 1.78, 21.21], [7.24, 3.62, 20.41], [4.85, 4.08, 19.62], [5.64, 1.78, 18.82], [7.24, 3.62, 18.03], [4.85, 4.08, 17.23], [8.04, 1.31, 29.16], [3.25, 8.69, 28.36], [10.44, 0.85, 27.57], [8.04, 1.31, 26.77], [3.25, 8.69, 25.98], [10.44, 0.85, 25.18], [8.04, 1.31, 24.39], [3.25, 8.69, 23.59], [10.44, 0.85, 22.8], [8.04, 1.31, 22.0], [3.25, 8.69, 21.21], [10.44, 0.85, 20.41], [8.04, 1.31, 19.62], [3.25, 8.69, 18.82], [10.44, 0.85, 18.03], [8.04, 1.31, 17.23]], "relaxed_positions_A": [[0.0, 2.15, 6.68], [-5.58, 9.67, 9.47], [3.79, 2.14, 12.51], [2.06, 0.51, 15.66], [-1.86, 5.37, 6.68], [-1.85, 3.22, 9.47], [1.69, 5.49, 12.52], [-0.69, 3.87, 15.72], [-3.72, 8.6, 6.68], [-3.72, 6.45, 9.47], [-0.06, 8.66, 12.41], [-1.0, 7.3, 15.61], [3.73, 2.15, 6.68], [-1.85, 9.67, 9.47], [7.65, 1.89, 12.55], [5.52, 1.29, 15.67], [1.87, 5.37, 6.68], [1.87, 3.22, 9.47], [5.43, 5.21, 12.44], [2.87, 4.38, 15.66], [0.0, 8.6, 6.68], [0.01, 6.45, 9.47], [3.81, 8.44, 12.36], [2.56, 8.12, 15.57], [7.46, 2.15, 6.68], [1.87, 9.67, 9.47], [0.15, 2.26, 12.43], [10.15, 0.75, 15.13], [5.6, 5.37, 6.68], [5.6, 3.22, 9.47], [-2.06, 5.33, 12.5], [7.31, 3.81, 15.21], [3.73, 8.6, 6.68], [3.74, 6.45, 9.47], [-3.74, 8.58, 12.45], [6.16, 6.75, 15.56], [1.64, 6.85, 29.39], [2.44, 4.55, 28.59], [4.04, 6.39, 27.8], [1.64, 6.85, 27.0], [2.44, 4.55, 26.21], [4.04, 6.39, 25.41], [1.64, 6.85, 24.62], [2.44, 4.55, 23.82], [4.04, 6.39, 23.03], [1.64, 6.85, 22.2], [2.43, 4.56, 21.35], [4.04, 6.37, 20.53], [1.67, 6.89, 19.78], [2.4, 4.52, 18.74], [3.99, 6.41, 18.09], [1.5, 6.65, 17.41], [-1.55, 9.62, 29.39], [-0.76, 7.31, 28.59], [0.84, 9.16, 27.8], [-1.55, 9.62, 27.0], [-0.76, 7.31, 26.21], [0.84, 9.16, 25.41], [-1.55, 9.62, 24.62], [-0.76, 7.31, 23.82], [0.84, 9.16, 23.03], [-1.56, 9.62, 22.24], [-0.76, 7.34, 21.37], [0.85, 9.18, 20.54], [-1.56, 9.68, 19.87], [-0.79, 7.34, 18.78], [0.91, 9.12, 18.12], [-1.49, 9.44, 17.53], [-2.35, 5.47, 29.39], [-1.55, 3.16, 28.59], [0.04, 5.01, 27.8], [-2.35, 5.47, 27.0], [-1.55, 3.16, 26.21], [0.04, 5.01, 25.41], [-2.35, 5.47, 24.62], [-1.55, 3.16, 23.82], [0.04, 5.01, 23.03], [-2.36, 5.47, 22.21], [-1.55, 3.17, 21.35], [0.04, 5.06, 20.58], [-2.36, 5.47, 19.8], [-1.56, 3.2, 18.76], [-0.02, 5.02, 18.24], [-2.59, 5.52, 17.38], [0.84, 2.7, 29.39], [1.64, 0.4, 28.59], [3.24, 2.24, 27.8], [0.84, 2.7, 27.0], [1.64, 0.4, 26.21], [3.24, 2.24, 25.41], [0.84, 2.7, 24.62], [1.64, 0.4, 23.82], [3.24, 2.24, 23.03], [0.84, 2.7, 22.23], [1.64, 0.41, 21.36], [3.19, 2.27, 20.54], [0.76, 2.74, 19.84], [1.65, 0.45, 18.79], [3.38, 2.2, 18.13], [1.09, 2.68, 17.47], [5.63, 8.23, 29.39], [6.43, 5.93, 28.59], [-3.15, 7.77, 27.8], [5.63, 8.23, 27.0], [6.43, 5.93, 26.21], [-3.15, 7.77, 25.41], [5.63, 8.23, 24.62], [6.43, 5.93, 23.82], [-3.15, 7.77, 23.03], [5.64, 8.23, 22.2], [6.43, 5.93, 21.34], [-3.14, 7.79, 20.55], [5.65, 8.2, 19.77], [6.42, 5.9, 18.68], [-3.24, 7.84, 18.14], [5.51, 8.53, 17.39], [4.83, 4.08, 29.39], [5.63, 1.78, 28.59], [7.23, 3.62, 27.8], [4.83, 4.08, 27.0], [5.63, 1.78, 26.21], [7.23, 3.62, 25.41], [4.83, 4.08, 24.62], [5.63, 1.78, 23.82], [7.23, 3.62, 23.03], [4.84, 4.09, 22.18], [5.62, 1.78, 21.35], [7.22, 3.61, 20.58], [4.81, 4.05, 19.73], [5.69, 1.73, 18.76], [7.32, 3.53, 18.2], [5.16, 4.16, 17.33], [8.03, 1.32, 29.39], [3.24, 8.7, 28.59], [10.43, 0.86, 27.8], [8.03, 1.32, 27.0], [3.24, 8.7, 26.21], [10.43, 0.86, 25.41], [8.03, 1.32, 24.62], [3.24, 8.7, 23.82], [10.43, 0.86, 23.03], [8.03, 1.32, 22.17], [3.25, 8.68, 21.33], [10.42, 0.84, 20.57], [8.06, 1.31, 19.71], [3.28, 8.71, 18.69], [10.44, 0.98, 18.19], [8.11, 1.34, 17.22]], "largest_force_eV_per_A": 0.235}, "notes_on_the_results": {"warnings": ["The joined cell has rearranged, moving an atom of Pr in Pr by 3.1 Å, and another search could end elsewhere.", "Alone, the slab of Pr has rearranged, moving an atom of Pr by 2.1 Å, much as in the joined cell. Its bare levels are that slab's, and the work is measured against it.", "Relaxation hadn't settled in the joined cell (0.23 eV/Å)."]}, "run_times": ["structure search with the learned potential PET-MAD and D3 (148 atoms): 414 s on 16 vCPUs (AMD EPYC).", "r²SCAN+rVV10 relaxation of a slab in our DFT code, 3 runs (148 atoms): 13,709 to 22,283 s each on 16 vCPUs (AMD EPYC).", "r²SCAN+rVV10 relaxation of a slab in our DFT code (148 atoms): 4,357 s on 60 vCPUs (Intel Xeon).", "r²SCAN+rVV10 single point of a slab in our DFT code, 4 runs (112 to 148 atoms): 62 to 1,955 s each on 16 vCPUs (AMD EPYC, Intel Xeon).", "r²SCAN+rVV10 relaxation of a slab in our DFT code (36 atoms): 336 s on 16 vCPUs (Intel Xeon).", "r²SCAN+rVV10 single point of a slab in our DFT code (36 atoms): 60 s on 16 vCPUs (AMD EPYC).", "r²SCAN+rVV10 relaxation of a slab in our DFT code, 3 runs (112 atoms): 258 to 371 s each on 16 vCPUs (AMD EPYC).", "a step, with no result, 2 runs: 23,563 to 28,561 s each on 16 vCPUs (AMD EPYC, Intel Xeon).", "a step, with no result as it passed its time limit: 36,004 s on 16 vCPUs (Intel Xeon)."]}